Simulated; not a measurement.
{"formula": "BiTa(P2O7)2", "space_group": "P2_1/c", "property": "Bader charges", "method": {"name": "r²SCAN, with Bader's analysis of the density", "program": "our DFT code", "known_error": "In our tests on over 100 crystals, our DFT code's and VASP's mean charges of an element differed by 0.01 e in the median, and by about 0.3 e at most, in perchlorates, where our DFT code's match a calculation with all the electrons."}, "notes": ["Sites are numbered by element in the order of the structure's list, and are given only where an element's atoms differ by 0.05 e or more.", "A Bader charge is not an oxidation state: in a salt it's usually smaller, and in an alloy it also counts how the atoms share the space.", "Our own script averages the atoms' charges, and gives any maximum of the density on a bond between two like atoms of a non-metal or metalloid to those atoms.", "The values leave out spin–orbit coupling."], "structure": {"cell": {"a": 8.607, "b": 8.44, "c": 8.457, "beta": 91.13}, "sites": [["Bi", "2a", 0, 0, 0], ["Ta", "2d", 0.5, 0, 0.5], ["P", "4e", 0.1285, 0.0876, 0.6009], ["P", "4e", 0.4117, 0.6162, 0.6134], ["O", "2b", 0.5, 0, 0], ["O", "2c", 0, 0, 0.5], ["O", "4e", 0.1041, 0.2374, 0.0873], ["O", "4e", 0.1312, 0.0211, 0.7652], ["O", "4e", 0.2407, 0.605, 0.5915], ["O", "4e", 0.2797, 0.0373, 0.5165], ["O", "4e", 0.4689, 0.5714, 0.7801], ["O", "4e", 0.4759, 0.7195, 0.0752]], "relaxed_in": "r²SCAN", "starting_structure": "a calculated one from the Materials Project"}, "values": {"mean_charges_e": {"Bi": 2.27, "Ta": 3.19, "P": 3.92, "O": -1.51}, "charges_of_unlike_sites_e": {"O1": -1.62, "O2": -1.64, "O3": -1.53, "O4": -1.52, "O5": -1.52, "O6": -1.44, "O7": -1.47, "O8": -1.47}, "mean_basin_volumes_Å3": {"Bi": 18.0, "Ta": 8.8, "P": 2.8, "O": 17.9}}, "ground_state": {"method": "r²SCAN", "program": "our DFT code", "energy_above_hull_meV_per_atom": 23, "magnetic_order": "none"}, "notes_on_the_results": {"notes": ["The basins leave out 6% of the cell, where the density is under 0.001 electrons per bohr³.", "The remaining notes are on the crystal's structure and ground state.", "Without spin–orbit coupling, a wide gap in r²SCAN of an oxide of Bi is typically within about 10% of the measured edge of absorption."]}, "run_times": {"this_property": ["Our DFT code, r²SCAN single point with Bader charges (40 atoms, 72 k-points): 32 s on 16 vCPUs (AMD EPYC)."]}}